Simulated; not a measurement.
{"formula": "NdPaSe4", "space_group": "C2/m", "property": "relaxed structure and formation energy", "method": {"name": "r²SCAN+rVV10", "program": "Our DFT code, and our DFT code for spin–orbit coupling", "known_error": "On compounds of Pa to Cm in our tests, with or without rVV10, it missed over 50 measured formation enthalpies by 0.07 to 0.08 eV per atom and 147 volumes by 2.2% on average. Its competing phases and elements may have used any of our builds. Put on one zero, their energies agreed within 0.13 meV per atom in nine of ten, but about one magnetic run in fifty ended in another state."}, "notes": ["A learned potential took the relaxation's first steps, and DFT finished it. No distortion of lower symmetry was looked for, except any that an order of spins or orbitals brings, so the crystal may be unstable against one.", "The values with spin–orbit coupling rest on a further run, with no atom moved. All the others leave it out. With Pa to Cm we haven't tested the coupling's effect on the formation energy against measurement, and it can differ much between functionals and between programs.", "The hull is built from a list of measured and predicted phases of these elements, in the same method. Most of those were relaxed by a learned potential and then loosely by DFT, which in a few left the potential's cell as it was.", "A label such as Se1 counts that element's sites, in the structure's order.", "Our list of phases has no other structure of this formula, so none was compared.", "Few compounds of Pa have been made, so a missing competing phase is likelier than usual.", "Nd is calculated as trivalent, with its 4f electrons held in the core, so their moment and levels are left out. Its PAW file is pslibrary's, regenerated with an added f projector that was set by agreement with VASP.", "Protactinium has no stable isotope, so this crystal is radioactive.", "The gap in r²SCAN+rVV10 is typically 20 to 30% too narrow, by our tests.", "With spin–orbit coupling a gap in r²SCAN+rVV10 is usually too narrow, so it needn't be nearer the real one than the gap without."], "structure": {"cell": {"a": 14.299, "b": 4.227, "c": 7.278, "beta": 121.09}, "sites": [["Nd", "2a", 0, 0, 0], ["Pa", "2d", 0, 0.5, 0.5], ["Se", "4i", 0.1236, 0, 0.7731], ["Se", "4i", 0.3768, 0, 0.6874]], "relaxed_in": "r²SCAN+rVV10", "before_relaxation": {"source": "a calculated one from the Alexandria database", "space_group": "C2/m", "cell": {"a": 15.332, "b": 4.262, "c": 7.339, "beta": 118.33}, "sites": [["Nd", "2a", 0, 0, 0], ["Pa", "2d", 0, 0.5, 0.5], ["Se", "4i", 0.1118, 0, 0.7581], ["Se", "4i", 0.3878, 0, 0.701]]}}, "values": {"formation_energy_eV_per_atom": -1.742, "energy_above_hull_meV_per_atom": 62, "band_gap_eV": 1.16, "gap_is_direct": true, "least_direct_gap_eV": 1.16, "density_g_per_cm3": 6.09, "volume_Å3_per_atom": 31.39, "magnetic_order_without_4f_moments": "none", "formation_energy_with_spin_orbit_eV_per_atom": -1.755, "band_gap_with_spin_orbit_eV": 0.99, "least_direct_gap_with_spin_orbit_eV": 1.03, "dimensions_of_bonding": 2, "is_polar": false, "nearest_neighbours_Å": {"Pa–Se": 2.73, "Nd–Se": 2.93}, "neighbours": {"Nd": "6 Se (4 at 2.93 and 2 at 2.98 Å) [NdSe₆ octahedron, angles 82 to 98°]", "Pa": "6 Se (2 at 2.73 and 4 at 2.81 Å) [PaSe₆ octahedron, angles 83 to 97°]", "Se1": "2 Pa at 2.81 Å and 1 Nd at 2.98 Å", "Se2": "1 Pa at 2.73 Å and 2 Nd at 2.93 Å"}, "lowest_mixture_of_other_formulas": [{"formula": "Nd2PaSe5", "space_group": "Pnma", "share_of_atoms": 0.667, "formation_energy_eV_per_atom": -2.027, "structure_is_by_analogy": true}, {"formula": "PaSe3", "space_group": "P2_1/m", "share_of_atoms": 0.333, "formation_energy_eV_per_atom": -1.356, "structure_is_by_analogy": true}], "energy_above_that_mixture_meV_per_atom": 62}, "notes_on_the_results": {"notes": ["Through its 6 Se, Nd shares edges with 2 Nd and 4 Pa. Through its 6 Se, Pa shares edges with 4 Nd and 2 Pa.", "The strongest bonds, judged by their lengths, form layers, and the shortest contact between those is Se–Se at 3.85 Å.", "The formation energy is relative to double hcp Nd, tetragonal Pa and trigonal Se.", "Formation energies here have false steps from one lanthanide to the next. The energy above the hull mostly cancels these steps. These calculations overstate the lanthanides' contraction. In our r²SCAN tests against measured cells, insulators' volumes were typically 2% too large with Pr or Nd and 1 to 2% too small with Dy to Tm, against 0.5% too large with Y, La or Lu.", "No moments survive from a start with parallel spins.", "The band gap is direct, at the zone-boundary point k = (1, 0, −0.5). Here k is in the reciprocal axes of the conventional cell.", "The earlier builds can't add it with PAW files that hold 4f electrons in the core. The two runs' gaps are 1.01 eV with the coupling and 1.19 eV without it, and the gap that is given adds that change to the ground state's own."]}, "run_times": {"relaxation_and_ground_state": ["The learned potential PET-OMat, first guess at the structure, which DFT may not use (6 atoms): 13 s on 4 vCPUs (AMD EPYC).", "Our DFT code, r²SCAN+rVV10 single point (6 atoms, 48 k-points, spin-polarised): 19 s on 4 vCPUs (Intel Xeon).", "Our DFT code, r²SCAN+rVV10 relaxation, 2 runs (6 atoms, 48 k-points): 9 s (2 steps) and 30 s (8 steps) on 4 vCPUs (Intel Xeon).", "Our DFT code, r²SCAN+rVV10 relaxation (6 atoms, 225 k-points, 2 steps): 13 s on 16 vCPUs (Intel Xeon).", "Our DFT code, r²SCAN+rVV10 single point with band energies, 2 runs (6 atoms, 48 k-points): 9 s (bands at 31 k-points) and 15 s (bands at 106 k-points) on 4 vCPUs (Intel Xeon).", "Our DFT code, r²SCAN+rVV10 single point with band energies (6 atoms, 36 k-points, bands at 10 k-points): 10 s on 4 vCPUs (Intel Xeon).", "Our DFT code, r²SCAN+rVV10+SOC single point with band energies (6 atoms, 36 k-points, bands at 10 k-points, with a search for the band edges over many further k-points): 63 s on 4 vCPUs (Intel Xeon).", "Together these used 15 vCPU-minutes."]}}